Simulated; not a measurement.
{"formula": "NaAlSe2", "space_group": "I4/mcm", "property": "lattice thermal conductivity", "of": {"temperature_K": 300}, "method": {"name": "the phonons' Boltzmann equation with three-phonon, four-phonon and isotope scattering, and wave-like tunnelling between branches, on forces from r²SCAN", "program": "The DFT code, phono3py 4.13 and FourPhonon 1.3, with our own scripts for the force constants", "known_error": "In our tests near 300 K, some in PBEsol, crystals that were too anharmonic for this method or had imaginary modes came out at 0.3 to 4 times the measured value."}, "notes": ["The crystal is taken as perfectly ordered, and any mixing of its elements on one kind of site, as in a solid solution, would usually lower the conductivity, and greatly if their masses differ widely.", "Wavevectors q are in the reciprocal axes of the conventional cell.", "The remaining notes are on the crystal's structure and ground state.", "A real form can lie above another if it is made at high pressure or temperature. DFT can also misrank two forms, as r²SCAN puts rutile above anatase, and hcp Co above bcc.", "The gap in r²SCAN is typically 20 to 30% too narrow, by our tests."], "caution": "Some of these results are doubtful; see the notes after them.", "structure": {"cell": {"a": 7.64, "c": 6.339}, "sites": [["Na", "4a", 0, 0, 0.25], ["Al", "4b", 0, 0.5, 0.25], ["Se", "8h", 0.1681, 0.6681, 0]], "relaxed_in": "r²SCAN", "starting_structure": "a calculated one from the Materials Project"}, "values": {"conductivity_W_per_m_K": null}, "ground_state": {"method": "r²SCAN", "program": "dft", "energy_above_hull_meV_per_atom": 24, "magnetic_order": "none"}, "notes_on_the_results": {"notes": ["The conductivity isn't settled, since at 300 K the calculated widths of its phonons are on average 10.4% of their frequencies, and we trust this perturbation theory only up to 8%. Without four-phonon scattering, whose calculated rates are unsure once they are so high, the mean width would be 4.2%. The fitted force constants give no imaginary phonon.", "The solution itself came to 1.16 W/(m K), as a mean over directions. That and the figures below may be far off, and count as no values. In our tests, crystals that were too anharmonic mostly came out at 0.4 to 0.9 times their measured conductivities, but CuI at 4 times. The force constants were fitted to the forces in 90 randomly displaced supercells, with Born charges found by perturbation theory with r²SCAN.", "By direction, the solution came to 0.56 W/(m K) in the plane of a and b, and 2.36 along c.", "The heat capacity is 1.66 MJ/(m³ K). In displacements as large as classical thermal motion's, the cubic forces are 19% of the harmonic ones. The strongest bonds set that figure, which says little of a loosely held atom. Over all the modes, most of which carry little heat, the phonons' widths are on average 10.4% of their frequencies, and would be 4.2% without four-phonon scattering. Four-phonon collisions make 33% of the scattering of those that carry the heat.", "Half of the heat is carried by phonons below 92 cm⁻¹, and nine tenths below 377, in a spectrum that reaches 440 and whose widest gap runs from 213 to 292. Half is carried by free paths of over 2.7 nm, in modes that hold 5.9% of the heat capacity. Half is carried by phonons that are faster than 2.2 km/s, and half by those that live longer than 1.4 ps. These medians follow whichever modes still carry the heat, so more scattering can raise them. Those figures are of the mean over directions. In the worst one, half of the heat is carried by modes that hold 1.2% of the heat capacity, and the carriers' velocities have a median component that way of 1.3 km/s, and their lifetimes a median of 2.0 ps. In the best, those are 4.8%, 2.2 km/s and 1.2 ps.", "By frequency, in steps of 50 cm⁻¹ from zero, the shares of the heat are 38, 14, 19, 7, 1, 0, 4, 13 and 5%. By branch, counted from the lowest at each wavevector, the first 6 carry 10, 14, 19, 0, 1 and 2%, and the other 18 together 54%.", "These are the 8 modes with the largest shares of the heat on this mesh of 1,458 wavevectors, each with its number of equivalent wavevectors, its frequency, speed and lifetime, and their joint share: branch 3 at q = (1/9, 0, 1/9), ×8, 35 cm⁻¹, 5.1 km/s, 9.9 ps, 5.5%; branch 3 at q = (0, 0, 1/9), ×2, 33 cm⁻¹, 5.5 km/s, 24 ps, 5.1%; branch 3 at q = (1/9, 1/9, 1/9), ×8, 37 cm⁻¹, 4.5 km/s, 5.3 ps, 2.0%; branch 2 at q = (2/9, 1/9, 1/9), ×16, 33 cm⁻¹, 2.7 km/s, 5.8 ps, 1.3%; branch 2 at q = (1/9, 1/9, 1/9), ×8, 26 cm⁻¹, 2.8 km/s, 7.7 ps, 1.1%; branch 2 at q = (1/9, 0, 0), ×4, 11 cm⁻¹, 2.2 km/s, 21 ps, 1.1%; branch 3 at q = (1/9, 1/9, 0), ×4, 26 cm⁻¹, 3.6 km/s, 7.0 ps, 0.9%; branch 1 at q = (1/9, 0, 1/9), ×8, 16 cm⁻¹, 2.1 km/s, 8.9 ps, 0.8%. The modes nearest Γ also stand for the longer waves that the mesh misses, so their shares, and those of the lowest frequencies, depend on the mesh. The four-phonon rates are sampled at random, so the lifetime and share of a mode that is scattered mostly that way can be far off.", "It would be 75% higher without four-phonon scattering, the same with one isotope of each element, and 1% lower by relaxation times, which treat every collision as resisting the flow. The rise without four-phonon scattering is more than those collisions' share suggests, partly since it rests on modes with little other scattering, which are sampled coarsely. Tunnelling between modes gives 18% of it, or 0.21 W/(m K), which is left out of the shares of the heat above. Our own correction for the longest sound waves, which phono3py's mesh samples poorly, gives 7% of the conductivity. In grains of 100 nm, whose walls scatter every phonon, it is 1.06 W/(m K), or 91% as much. That includes 0.21 W/(m K) of tunnelling, which was calculated again with the walls' scattering added to the modes' widths. Of the heat in those grains, tunnelling aside, half is carried below 109 cm⁻¹ and nine tenths below 380, and the lowest three branches carry 37%. With tunnelling, the conductivity within such a grain is 0.53 W/(m K) along a, 0.53 along b and 2.13 along c. Tunnelling isn't calculated again for the mean values without four-phonon scattering and with one isotope of each element, but is held at 0.21 W/(m K).", "By the fitted force constants, the lowest optical mode at Γ is 63 cm⁻¹, moving the atoms mostly perpendicular to c, with 99% of its kinetic energy on Na; and the lowest mode of the waves that double the cell, at q = (1/2, 1/2, 0), is 40 cm⁻¹, moving the atoms mostly perpendicular to c, with 87% of its kinetic energy on Se and 13% on Al. A mode can be low because its atoms are heavy, so these shares needn't show which atom is held most loosely.", "At 300 K its phonons are strongly damped. Heat then also shifts their frequencies, which is left out, and can change the value by a third or more.", "A separate calculation of its harmonic spectrum, by frozen waves, found no imaginary mode at its own wavevectors.", "The remaining notes are on the crystal's structure and ground state.", "The crystal lies 24 meV per atom above another structure of this formula, one from our own calculations in space group I-42d."]}, "run_times": {"this_property": ["Drawing of randomly displaced supercells: 1 s on 4 vCPUs (AMD EPYC).", "r²SCAN single point, 34 runs: from 6 s (40 atoms, 9 k-points) to 24 s (24 atoms, 36 k-points) on 16 vCPUs, summing to 5.9 min.", "r²SCAN single point, 60 runs: from 10 s (24 atoms, 12 k-points) to 71 s (40 atoms, 9 k-points) on 4 vCPUs, summing to 27 min.", "r²SCAN DFPT permittivity and Born charges with their ground state (8 atoms, 45 k-points, further k-points of its own for the field's response): 24 s on 4 vCPUs (Intel Xeon Platinum 8375C).", "phono3py and FourPhonon, phonon Boltzmann transport with three-phonon scattering and randomly sampled four-phonon processes, after a fit of force constants to given forces (8 atoms, 1,458 three-phonon q-points): 4.7 min on 16 vCPUs (AMD EPYC).", "Together these used 4.6 vCPU-hours."]}}